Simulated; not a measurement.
{"formula": "AcBeZrN3", "space_group": "P2_1/m", "property": "effective masses", "method": {"name": "r²SCAN without spin–orbit coupling or phonons, as the bare bands' conductivity masses, averaged over each edge's carriers at 300 K", "program": "The DFT code and BoltzTraP2 26.3.1", "known_error": "In our tests against HSE06 with spin–orbit coupling, r²SCAN's mean masses were 8% off for the electrons of 12 semiconductors and 13% off for the holes of nine, which were mostly too light."}, "notes": ["A carrier's mass is the harmonic mean over directions.", "The distance to the next band is the least at one k-point, among the states within 0.1 eV of the edge.", "Spin–orbit coupling on its heavy atoms can change the masses markedly.", "Coordinates of k are in the reciprocal axes of the conventional cell."], "values": {"electron_mass_mₑ": 0.53, "electron_masses_by_direction_mₑ": {"along b": 0.31, "at 7° from c": 0.57, "at 7° from the normal to the bc plane": 1.6}, "electron_density_of_states_mass_mₑ": 0.68, "effective_density_of_conduction_states_at_300_K_per_cm3": 1.4e+19, "conduction_bottom_at": "Γ", "distance_to_the_next_conduction_band_eV": 1.14, "hole_mass_mₑ": 1.1, "hole_masses_by_direction_mₑ": {"at 5° from the normal to the bc plane": 0.48, "at 5° from c": 2.5, "along b": 3.9}, "hole_density_of_states_mass_mₑ": 1.8, "effective_density_of_valence_states_at_300_K_per_cm3": 5.9e+19, "valence_top_at": "zone-boundary point k = (0, 0, 0.5)", "distance_to_the_next_valence_band_eV": 0.0}, "structure": {"cell": {"a": 7.081, "b": 3.336, "c": 7.248, "beta": 106.39}, "sites": [["Be", "2e", 0.1052, 0.25, 0.0749], ["Ac", "2e", 0.7362, 0.25, 0.1997], ["Zr", "2e", 0.6656, 0.25, 0.6659], ["N", "2e", 0.337, 0.25, 0.547], ["N", "2e", 0.3547, 0.25, 0.1304], ["N", "2e", 0.9718, 0.25, 0.8408]], "relaxed_in": "r²SCAN", "starting_structure": "a calculated one from the Alexandria database"}, "ground_state": {"method": "r²SCAN", "program": "dft", "energy_above_hull_meV_per_atom": 0, "magnetic_order": "none"}, "notes_on_the_results": {"notes": ["The remaining notes are on the crystal's structure and ground state.", "At its size, the gap in r²SCAN is typically 20 to 40% too narrow, by our tests, and can be under half the real one."]}, "run_times": {"this_property": ["r²SCAN single point with band energies, 5 runs (12 atoms, 144 k-points): from 13 s (bands at 91 k-points) to 30 s (bands at 320 k-points) on 16 vCPUs (Intel Xeon), summing to 1.9 min.", "BoltzTraP2, band interpolation and Boltzmann transport (12 atoms, 4 bands, 613 irreducible k-points): 7 s on 4 vCPUs (Intel Xeon).", "Together these used 31 vCPU-minutes."]}}